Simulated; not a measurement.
{"formula": "V2Br3Cl", "space_group": "C2/m", "property": "refractive index and optical absorption", "method": {"name": "r²SCAN+U+rVV10 by independent particles, moved to HSE06's gap, without excitons, local fields, phonons or spin–orbit coupling", "program": "dft", "known_error": "We have no test on magnets, and in our tests on 54 other crystals with direct gaps over 1.2 eV, it missed the refractive index measured below the gap by 3% on average."}, "notes": ["In a magnet one shift for all transitions is crude, and those within an ion's own shell, which colour many such crystals, are missing. Local fields would lower the index and the absorption most for light polarised perpendicular to its layers. In our tests on four layered semiconductors, that index less the one within the layers was 0.2 to 0.6 too high, so a large birefringence may be half the real one, and a small one many times too small or of the wrong sign.", "The onsets share the error of HSE06's gap. In our tests on 44 magnetic insulators of 3d metals, HSE06 missed the measured gap, mostly an edge of absorption, by 0.7 eV on average, and was usually too wide.", "Coordinates of k are in the reciprocal axes of the conventional cell.", "The remaining notes are on the crystal's structure and ground state.", "A non-collinear magnetic order, of which none was calculated, may be lower.", "In our tests on five chlorides and bromides, the gap in r²SCAN with a U was up to 1.5 eV too narrow.", "r²SCAN+U+rVV10 can choose the wrong magnetic order, or give one to a crystal that really has none."], "values": {"refractive_index_at_long_wavelengths": 1.94, "electronic_permittivity": 3.75, "refractive_index_at_589_nm": 1.98, "refractive_index_at_589_nm_by_polarisation": {"perpendicular to the bc plane": 1.93, "along c": 2.0, "along b": 2.0}, "birefringence_at_long_wavelengths": 0.064, "birefringence_at_589_nm": 0.072, "abbe_number": 32, "onset_of_direct_absorption_at_1_per_μm_eV": 4.2, "onset_above_band_gap_eV": 0.18, "onset_of_direct_absorption_at_10_per_μm_eV": 5.42, "direct_absorption_at_589_nm_per_μm": 0, "efficiency_of_an_ideal_solar_cell_0.5_μm_thick_by_direct_absorption_percent": 0.0}, "structure": {"cell": {"a": 16.271, "b": 3.765, "c": 12.76, "beta": 130.21}, "sites": [["V", "4i", 0.2488, 0, 0.1264], ["V", "4i", 0.252, 0, 0.6277], ["Br", "4i", 0.1244, 0, 0.1906], ["Br", "4i", 0.3721, 0, 0.554], ["Br", "4i", 0.3718, 0, 0.0599], ["Cl", "4i", 0.1444, 0, 0.7053]], "relaxed_in": "r²SCAN+U+rVV10 (U = 1 eV on V)", "starting_structure": "a calculated one from the Alexandria database"}, "ground_state": {"method": "r²SCAN+U+rVV10", "program": "dft", "energy_above_hull_meV_per_atom": 6, "magnetic_order": "antiferromagnetic"}, "notes_on_the_results": {"notes": ["Every transition is moved up by 1.03 eV, which makes the least direct gap 4.11 eV, as in HSE06. The band gap in HSE06 is 4.03 eV, and without phonons nothing is absorbed between the two.", "The transition across r²SCAN+U+rVV10's least direct gap, at a point near k = (0.52, 0, −0.07), is weak: its Kane energy 2|p|²/m is 0.06 eV, as a mean over polarisations. The first transition at that point whose mean Kane energy is 1 eV or more lies 2.10 eV higher.", "Some polarisation reaches 1 per μm at 4.13 eV, and at 4.24 eV all of them do, a spread of 0.10 eV. The first polarisation lies at 29° from a and the last along b, 90° apart.", "Up to 11 eV, the mean ε₂, smoothed by 0.1 eV, has peaks of 0.57 at 4.6 eV, 1.7 at 5.7 eV and 5.8 at 8.0 eV."]}, "run_times": {"this_property": ["HSE06 single point with band energies (12 atoms, 24 k-points, bands at 5 k-points, spin-polarised): 85 s on 16 vCPUs (Intel Xeon).", "r²SCAN+U+rVV10 single point with independent-particle optics (12 atoms, 135 k-points, 129 bands, k·p interpolation between the k-points, spin-polarised): 81 s on 16 vCPUs (Intel Xeon).", "r²SCAN+U+rVV10 single point with independent-particle optics (12 atoms, 135 k-points, 1 k-point for the optics, 45 empty bands, spin-polarised): 73 s on 16 vCPUs (Intel Xeon).", "Together these used 64 vCPU-minutes."]}}